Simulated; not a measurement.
{"formula": "Ag2ZnSn", "space_group": "P4/mmm", "property": "optical response and colour of a metal", "method": {"name": "r²SCAN", "program": "dft", "known_error": "In our tests on 21 metals, its reflectance near 633 nm missed the measured one by 4 percentage points in the median, but by 19 to 28 in copper, TiN and AuAl₂, and in an earlier test by 38 in VN."}, "notes": ["The spectrum is that of independent particles, without local fields or spin–orbit coupling. The free electrons' damping isn't calculated, but taken as 0.1 eV. The transitions between bands are smeared by 0.1 eV, and their lifetimes, which would smooth peaks and dips, are left out.", "A reflectance is a flat surface's at normal incidence, and the colour is that of its mirror reflection in daylight. They and ε are means over polarisations. The film is free-standing and has that mean ε, and the sunlight is AM1.5G. The sphere is far smaller than the wavelength, and a value for a range is a mean over photon energy. The dip is the lowest clear local minimum from 390 to 750 nm, and its place is only rough.", "r²SCAN puts the filled d bands of Ag too high, so any transitions from them begin too low, in a true metal by some tenths of an eV.", "The lowest plasmon is taken as the first energy at which ε₁ rises through zero with an ε₂ under 2, or under 5 if that zero is sharp. The strongest peak of energy loss can lie far higher. Over 8 eV ε₁ often grazes zero, so the plasmon can be many eV wide, and another zero could have counted. Its energy hasn't been tested against measurement.", "The remaining notes are on the crystal's structure and ground state.", "r²SCAN puts grey tin, the reference for Sn, about 0.1 eV per atom too far below white tin, the metal (against the real difference in Mehl et al., arXiv:2010.07168). So a metal's formation energy can be about 0.1 eV too high for each Sn atom, as our fit to measured intermetallics also finds, with a wide scatter. That changes its energy above the hull only where elemental Sn is a competing phase."], "structure": {"cell": {"a": 4.157, "c": 4.272}, "sites": [["Ag", "2e", 0, 0.5, 0.5], ["Zn", "1a", 0, 0, 0], ["Sn", "1c", 0.5, 0.5, 0]], "relaxed_in": "r²SCAN", "starting_structure": "a calculated one from the Alexandria database"}, "values": {"unscreened_plasma_energy_of_free_electrons_eV": 8.48, "least_unscreened_plasma_energy_over_polarisations_eV": 8.26, "polarisation_of_plasmon_and_onset": "none, as they are those of the mean ε", "lowest_plasmon_eV": 10.84, "interband_onset_eV": null, "reflectance_percent": {"450 nm": 72, "550 nm": 67, "633 nm": 70, "650 nm": 72}, "permittivity_at_633_nm": {"ε1": -15, "ε2": 15}, "dip_in_reflectance": {"wavelength_nm": 550, "reflectance_percent": 67}, "interband_ε2": {"0.5 eV": 26, "0.75 eV": 18, "1 eV": 26, "1.25 eV": 28, "1.5 eV": 19, "2 eV": 15, "3 eV": 9.4, "5 eV": 3.7}, "plasmonic_quality_−ε1/ε2_at_633_nm": 0.96, "colour_CIELAB": {"L*": 86, "a*": 2, "b*": -3, "C*": 4}, "sunlight_absorbed_by_an_opaque_piece_percent": 21, "daylight_through_a_10_nm_film_percent": 22, "width_of_hyperbolic_range_eV": 0.0, "absorption_of_a_small_sphere_in_water_um2_per_um3": {"400 to 700 nm": 12, "700 to 1350 nm": 2.3}, "mean_interband_ε2_from_800_to_2500_nm": 23}, "ground_state": {"method": "r²SCAN", "program": "dft", "energy_above_hull_meV_per_atom": 124, "magnetic_order": "none"}, "notes_on_the_results": {"notes": ["The free electrons' plasma energy is 8.48 eV (8.6 across c and 8.3 along c). With the transitions between bands, the lowest plasmon lies at 10.84 eV, where the mean ε₁ rises through zero and ε₂, with the free electrons' part, is 1.4.", "Up to 8 eV, the mean ε₂ of the transitions between bands has a local peak of 28 at 1.2 eV. It is already over 1 at 0.3 eV, the lowest energy that is looked at, so no onset is given. A clear window, in which it stays under 1 just above the plasmon, is looked for only where the plasmon lies under 5 eV.", "At 633 nm, by axis, ε is −19 + 17i across c and −6.3 + 12i along c. Depending on the polarisation, it reflects 76% across c and 59% along c, a contrast of 17 points.", "The absorption of a small sphere of it in water has no strong, clear peak between 0.5 and 5 eV, but rises to 129 μm² per μm³ by 5 eV. The sphere's plasmon needs ε₁ near −3.5 and a small ε₂."]}, "run_times": {"this_property": ["r²SCAN single point with independent-particle optics (4 atoms, 810 k-points, 405-point k-mesh for the optics, 57 bands, k·p interpolation between the k-points): 41 s on 4 vCPUs (Intel Xeon)."]}}